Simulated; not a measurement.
{"formula": "MnTi2O5", "space_group": "C2/c", "property": "magnetic ordering temperature, exchange couplings and magnons", "method": {"name": "r²SCAN+U (U = 1.7 eV on Mn and 1.4 eV on Ti) fit to collinear orders' energies, with a classical Monte Carlo", "program": "The DFT code and UppASD 6.0.2", "known_error": "On oxides and fluorides with a U it was mostly too low, and came within a quarter of the measured ordering temperature for 7 of 9 in our first test but only 1 of 11 in a second, where it gave 0.1 to 2 times the measured one, and it was far too high for a ferromagnetic iodide."}, "notes": ["The couplings are from the energies of collinear orders, with the relaxed crystal held. 16 runs were made, in cells of up to 32 atoms. The k-meshes have 30 to 72 points.", "The magnons are from linear spin-wave theory without anisotropy.", "The Curie–Weiss temperature is much rougher than an ordering temperature, and can have the wrong sign where couplings compete.", "A coupling's neighbours are the number of such pairs that an atom of its first site has, on average.", "With the same couplings, quantum spins S would have mean-field and Curie–Weiss temperatures (S + 1)/S times as large as these classical ones.", "With a U the couplings and magnons may still be too strong. Classical spins order too low, which can hide that in the temperature.", "The remaining notes are on the crystal's structure and ground state.", "In our tests on oxides of divalent Mn or Ni, the gap in r²SCAN with a U was mostly too narrow, by up to 1.8 eV.", "r²SCAN+U can choose the wrong magnetic order, or give one to a crystal that really has none."], "caution": "The crystal's structure or ground state is in some doubt; see the notes after the results.", "structure": {"cell": {"a": 10.017, "b": 5.297, "c": 7.09, "beta": 110.13}, "sites": [["Mn", "4a", 0, 0, 0], ["Ti", "8f", 0.1337, 0.4863, 0.2178], ["O", "4e", 0, 0.2264, 0.25], ["O", "8f", 0.0866, 0.362, 0.9434], ["O", "8f", 0.1984, 0.1801, 0.6704]], "relaxed_in": "r²SCAN+U (U = 1.7 eV on Mn and 1.4 eV on Ti)", "starting_structure": "a calculated one from the Open Quantum Materials Database"}, "values": {"neel_temperature_K": 28, "mean_field_temperature_K": 49, "curie_weiss_temperature_K": -45, "model_keeps_the_order": true, "magnon_bandwidth_meV": 5.2, "fastest_magnon_speed_km_per_s": 2.6, "slowest_magnon_speed_km_per_s": 1.1, "mean_spins_with_what_they_induce_μB": {"Mn": 5.0}, "chief_couplings": [{"pair": "Mn–Mn", "distance_Å": 3.54, "neighbours": 2, "spins": "opposed", "J_meV": -4.75}, {"pair": "Mn–Mn", "distance_Å": 5.67, "neighbours": 2, "spins": "parallel", "J_meV": 0.21}, {"pair": "Mn–Mn", "distance_Å": 5.7, "neighbours": 4, "spins": "opposed", "J_meV": -0.18}, {"pair": "Mn–Mn", "distance_Å": 6.37, "neighbours": 4, "spins": "opposed", "J_meV": -0.48}]}, "ground_state": {"method": "r²SCAN+U", "program": "dft", "energy_above_hull_meV_per_atom": 35, "magnetic_order": "antiferromagnetic"}, "notes_on_the_results": {"notes": ["They are fitted to E = −Σ J e·e over pairs of unit vectors, so a positive J favours parallel spins. There are 7 couplings, out to 7.1 Å, which take in those of longer bonds. Of the couplings, 3 are too small to tell from none, and taken as none. The fit misses the energies by 0.05 meV per spin, where those energies span 12 meV per spin.", "All of one atom's couplings add up to: Mn +12.5 meV. In such a sum each counts as positive where it favours this order. In the model, parallel spins lie 12 meV per spin above this order, with the structure held.", "In the model this order is stable against every small turn, so no spiral, canting or other order lies lower.", "The remaining notes are on the crystal's structure and ground state.", "Another structure of this formula, one built by analogy in space group Cmcm, lies 19 meV per atom below the crystal."]}, "run_times": {"this_property": ["r²SCAN+U single point, 15 runs (spin-polarised): from 9 s (16 atoms, 72 k-points) to 21 s (32 atoms, 36 k-points) on 16 vCPUs (AMD EPYC), summing to 3.8 min.", "r²SCAN+U single point (16 atoms, 72 k-points, spin-polarised): 16 s on 4 vCPUs (AMD EPYC).", "UppASD, classical Heisenberg Monte Carlo temperature scan with the model's ground state and spin waves (2 spins and 12 couplings per cell, supercells of some thousands of spins): 20 s on 16 vCPUs (AMD EPYC).", "Together these used 67 vCPU-minutes."]}}